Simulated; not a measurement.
{"formula": "YMnRuSi2", "space_group": "I-4m2", "property": "Bader charges", "method": {"name": "r²SCAN, with Bader's analysis of the density", "program": "our DFT code", "known_error": "In our tests on over 100 crystals, our DFT code's and VASP's mean charges of an element differed by 0.01 e in the median, and by about 0.3 e at most, in perchlorates, where our DFT code's match a calculation with all the electrons."}, "notes": ["A Bader charge is not an oxidation state: in a salt it's usually smaller, and in an alloy it also counts how the atoms share the space.", "Our own script averages the atoms' charges, and gives any maximum of the density on a bond between two like atoms of a non-metal or metalloid to those atoms.", "Electrons between the atoms, as in an electride, count as an atom's unless the density has a maximum there.", "The remaining notes are on the crystal's structure and ground state.", "r²SCAN can give a metal moments that are too large, or that the real one lacks, and can choose the wrong order."], "values": {"mean_charges_e": {"Y": 1.72, "Mn": 0.37, "Ru": -1.1, "Si": -0.5}, "mean_basin_volumes_Å3": {"Y": 14.8, "Mn": 12.5, "Ru": 19.9, "Si": 17.1}}, "structure": {"cell": {"a": 3.979, "c": 10.292}, "sites": [["Y", "2a", 0, 0, 0], ["Mn", "2c", 0, 0.5, 0.25], ["Ru", "2d", 0, 0.5, 0.75], ["Si", "4e", 0, 0, 0.3806]], "relaxed_in": "r²SCAN", "starting_structure": "a calculated one from the Open Quantum Materials Database"}, "ground_state": {"method": "r²SCAN", "program": "our DFT code", "energy_above_hull_meV_per_atom": 0, "magnetic_order": "ferromagnetic"}, "run_times": {"this_property": ["Our DFT code, r²SCAN single point with Bader charges (5 atoms, 1,125 k-points, spin-polarised): 46 s on 4 vCPUs (AMD EPYC)."]}}